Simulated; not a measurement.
{"formula": "NH4GdP4O12", "space_group": "C2/c", "property": "magnetic ordering temperature, exchange couplings and magnons", "method": {"name": "r²SCAN fit to collinear orders' energies, with a classical Monte Carlo", "program": "The DFT code and UppASD 6.0.2", "known_error": "Our tests had too few crystals with such spins to give its error."}, "notes": ["These values belong to the calculated collinear order, which may well not be the real one, and another order would have others.", "The couplings are from the energies of collinear orders, with the relaxed crystal held. 15 runs were made, in cells of up to 88 atoms. The k-meshes have 12 to 27 points.", "The remaining notes are on the crystal's structure and ground state.", "The gap in r²SCAN is typically 20 to 30% too narrow, by our tests.", "r²SCAN can choose the wrong magnetic order, or give one to a crystal that really has none."], "caution": "The crystal's structure or ground state is in some doubt; see the notes after the results.", "values": {"curie_temperature_K": null}, "structure": {"cell": {"a": 7.851, "b": 12.494, "c": 10.505, "beta": 110.31}, "sites": [["N", "4e", 0, 0.1804, 0.25], ["H", "8f", 0.0574, 0.1306, 0.3321], ["H", "8f", 0.0985, 0.2271, 0.2344], ["Gd", "4e", 0, 0.8801, 0.25], ["P", "8f", 0.0403, 0.3297, 0.9974], ["P", "8f", 0.2172, 0.4784, 0.437], ["O", "8f", 0.0559, 0.2441, 0.5998], ["O", "8f", 0.0689, 0.4281, 0.9104], ["O", "8f", 0.1001, 0.3737, 0.4347], ["O", "8f", 0.1453, 0.0079, 0.424], ["O", "8f", 0.2087, 0.3021, 0.1128], ["O", "8f", 0.2238, 0.0283, 0.682]], "relaxed_in": "r²SCAN", "starting_structure": "a measured one from the Crystallography Open Database"}, "ground_state": {"method": "r²SCAN", "program": "dft", "energy_above_hull_meV_per_atom": 0, "magnetic_order": "ferromagnetic", "kind_of_order_is_decided_in_this_method": false}, "notes_on_the_results": {"notes": ["They are fitted to E = −Σ J e·e over pairs of unit vectors, so a positive J favours parallel spins. There are 6 couplings, out to 8.3 Å, which take in those of longer bonds. Of the couplings, 1 is too small to tell from none, and taken as none. The fit misses the energies by 0.00 meV per spin, where those energies span 0.01 meV per spin. The spins are Gd 7.0 μB, by the orders' net moments.", "No coupling reaches 0.01 meV, so its spins are as good as free, and there are no values.", "The remaining notes are on the crystal's structure and ground state.", "The magnetic order is undecided, since the lowest states are too close to rank with confidence."]}, "run_times": {"this_property": ["r²SCAN single point, 15 runs (spin-polarised): from 12 s (44 atoms, 3×3×3 k-mesh) to 36 s (88 atoms, 12 k-points) on 16 vCPUs (AMD EPYC), summing to 6.0 min."]}}